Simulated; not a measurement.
{"material": "amorphous Mg₂Nd₂O₅ on GaAs", "family": "amorphous insulators on silicon, germanium and other cubic channels", "design": {"channel": "GaAs", "host": "Mg", "guest": "Nd", "share": 0.5, "nitrogen": 0}, "what": "one periodic stack of amorphous Mg₂Nd₂O₅ and GaAs(001), with two interfaces", "formula": "Ga48Mg30Nd30As40O87", "method": "A stack is periodic, with two abrupt interfaces on GaAs(001), and has no native oxide, interlayer, hydrogen or fixed charge. Both of the channel's faces end in Ga. The insulator has just enough extra anions to take the electrons of the faces' cut bonds. The insulator was melted and quenched between the faces by the learned potential PET-MAD, with every mass set to 25 u, under restraints that keep the channel whole, its back bonds free of anions, the anions apart and the film unpolarised. Then r²SCAN relaxed it for up to about eight steps at one k-point, with the channel's inner planes held, and lined up the two sides by the potentials at their atoms. The insulator's edges are medians over 6 cells of the glass alone, which PET-MAD quenched and r²SCAN relaxed. They are from PBE0 with 1/ε∞ of exact exchange, in one snapshot of PET-MAD's zero-point and 300 K vibrations. The channel's edges are HSE06's at r²SCAN's lattice, with the valence edge raised as spin–orbit coupling raises r²SCAN's. The code is our DFT code, but for the channel's lattice and spin–orbit shift and the glass's ε∞, which are VASP's.", "check_against_measurements": {"summary": "This method failed its check, against internal photoemission from one group on 12 channels and photoemission from seven groups on silicon. Between channels, a change in the insulator's conduction edge over the channel's valence edge was 0.68 eV off (root mean square), where 0.5 was allowed and predicting no change gives 0.70. A change of insulator was 0.69 eV off for electrons, against 0.64, and 0.87 for holes, against 0.92. Without silica, both were about twice as far off as predicting no change. Against internal photoemission, the conduction edges of insulators other than silica lay 0.5 eV too low on silicon, on average, and 0.5 eV too high on germanium. Barriers for holes were 0.7 eV too high on average, and Al₂O₃'s and HfO₂'s on silicon 0.9 to 2.3 eV too high. Nine of the alloy channels weren't compared, SiGe among them. The channel's gap, which the barrier for electrons subtracts, is unchecked, as are the density, the permittivity and the bonds.", "properties": {}}, "known_limit": "Where our DFT code holds a lanthanide's 4f shell in the core, it uses pslibrary's PAW files with an added f projector. That projector was set by agreement with VASP, so a repeat in VASP isn't wholly independent.", "caveats": ["The potential feels no long-range field, and it sets where the ions near the interface end up, and so the interface's dipole. Melting eight pairs again in r²SCAN moved their mean barriers by up to 0.7 eV, and the standard errors leave that out.", "A stack has a gap if r²SCAN gives it over 0.3 eV at its one k-point. The others are averaged in, and the mean is unsound if they are the majority.", "The learned potential treated Nd as La. DFT has Nd with its 4f shell in the core, so the edges leave out any 4f levels.", "By our own rule, a cell is partly crystallised if its cations' strongest Bragg peak is over half a perfect crystal's. Glassy ones have 0.15 to 0.4 of it, and some lie between.", "The hybrid's gaps of these glasses can miss those of real films by about 2 eV either way. Silica's is 9.9 eV against a measured 8.9 (Afanas'ev and Stesmans, 2000)."], "this_stack": {"electron_barrier_ev": 1.796, "hole_barrier_ev": 2.206, "r2scan_gap_at_one_k_point_ev": 1.735}, "mean_of_all_stacks": {"electron_barrier_ev": 1.772, "hole_barrier_ev": 2.231, "percent_with_a_gap": 90.0}, "partly_crystallised": false, "strongest_bragg_peak_of_the_cations": 0.162, "mean_atom_of_the_channel_faces": {"bonds_to_insulator_anions": 1.938, "bonds_to_insulator_cations": 0.25, "bonds_along_the_face": 0.0, "share_with_under_four_bonds": 0.188}, "largest_force_left_ev_angstrom": 0.458, "quench_ps": 13.8, "structure_from_learned_potential": {"lattice_angstrom": [[11.336, 0.0, 0.0], [0.0, 11.336, 0.0], [0.0, 0.0, 33.67]], "sites_fractional": [["Ga", 0.9755, 0.9745, 0.4131], ["Ga", 0.2882, 0.2784, 0.426], ["Ga", 0.0519, 0.512, 0.4445], ["Ga", 0.2129, 0.7547, 0.4217], ["Ga", 0.505, 0.052, 0.4325], ["Ga", 0.7348, 0.2407, 0.4237], ["Ga", 0.4887, 0.5014, 0.4226], ["Ga", 0.7779, 0.7754, 0.3995], ["As", 0.1246, 0.3805, 0.3879], ["As", 0.381, 0.1353, 0.3802], ["As", 0.1191, 0.875, 0.3727], ["As", 0.3656, 0.6358, 0.3828], ["As", 0.6243, 0.3807, 0.3813], ["As", 0.8677, 0.1292, 0.3795], ["As", 0.6073, 0.8872, 0.3834], ["As", 0.8876, 0.6102, 0.3784], ["Ga", 0.001, 0.2542, 0.3391], ["Ga", 0.2543, 0.0043, 0.3365], ["Ga", 0.994, 0.7423, 0.334], ["Ga", 0.2468, 0.5015, 0.3396], ["Ga", 0.5053, 0.2548, 0.3367], ["Ga", 0.745, 0.0019, 0.3372], ["Ga", 0.4971, 0.7521, 0.338], ["Ga", 0.7513, 0.5017, 0.3367], ["As", 0.125, 0.125, 0.2946], ["As", 0.375, 0.375, 0.2946], ["As", 0.125, 0.625, 0.2946], ["As", 0.375, 0.875, 0.2946], ["As", 0.625, 0.125, 0.2946], ["As", 0.875, 0.375, 0.2946], ["As", 0.625, 0.625, 0.2946], ["As", 0.875, 0.875, 0.2946], ["Ga", 0.0, 0.0, 0.2525], ["Ga", 0.25, 0.25, 0.2525], ["Ga", 0.0, 0.5, 0.2525], ["Ga", 0.25, 0.75, 0.2525], ["Ga", 0.5, 0.0, 0.2525], ["Ga", 0.75, 0.25, 0.2525], ["Ga", 0.5, 0.5, 0.2525], ["Ga", 0.75, 0.75, 0.2525], ["As", 0.125, 0.375, 0.2104], ["As", 0.375, 0.125, 0.2104], ["As", 0.125, 0.875, 0.2104], ["As", 0.375, 0.625, 0.2104], ["As", 0.625, 0.375, 0.2104], ["As", 0.875, 0.125, 0.2104], ["As", 0.625, 0.875, 0.2104], ["As", 0.875, 0.625, 0.2104], ["Ga", 0.0, 0.25, 0.1683], ["Ga", 0.25, 0.0, 0.1683], ["Ga", 0.0, 0.75, 0.1683], ["Ga", 0.25, 0.5, 0.1683], ["Ga", 0.5, 0.25, 0.1683], ["Ga", 0.75, 0.0, 0.1683], ["Ga", 0.5, 0.75, 0.1683], ["Ga", 0.75, 0.5, 0.1683], ["As", 0.125, 0.125, 0.1263], ["As", 0.375, 0.375, 0.1263], ["As", 0.125, 0.625, 0.1263], ["As", 0.375, 0.875, 0.1263], ["As", 0.625, 0.125, 0.1263], ["As", 0.875, 0.375, 0.1263], ["As", 0.625, 0.625, 0.1263], ["As", 0.875, 0.875, 0.1263], ["Ga", 0.0059, 0.9968, 0.0829], ["Ga", 0.257, 0.2416, 0.0823], ["Ga", 0.009, 0.4928, 0.0827], ["Ga", 0.2575, 0.7387, 0.0843], ["Ga", 0.4994, 0.0073, 0.083], ["Ga", 0.7497, 0.2499, 0.0826], ["Ga", 0.5173, 0.4893, 0.0827], ["Ga", 0.7576, 0.7426, 0.0863], ["As", 0.1352, 0.3623, 0.0396], ["As", 0.3816, 0.1271, 0.0358], ["As", 0.1322, 0.8616, 0.0429], ["As", 0.3891, 0.6158, 0.0412], ["As", 0.6273, 0.3604, 0.0376], ["As", 0.8823, 0.1236, 0.0398], ["As", 0.6458, 0.885, 0.0481], ["As", 0.8823, 0.6245, 0.0435], ["Ga", 0.9938, 0.246, 0.9929], ["Ga", 0.2791, 0.9609, 0.003], ["Ga", 0.9934, 0.7608, 0.9991], ["Ga", 0.2951, 0.4528, 0.9989], ["Ga", 0.4265, 0.2879, 0.9768], ["Ga", 0.7804, 0.98, 0.9989], ["Ga", 0.5151, 0.7682, 0.0108], ["Ga", 0.7879, 0.4674, 0.0039], ["O", 0.6817, 0.8369, 0.8837], ["O", 0.2616, 0.8346, 0.4672], ["O", 0.9426, 0.6438, 0.7179], ["O", 0.5796, 0.7458, 0.9598], ["O", 0.3787, 0.4025, 0.4476], ["O", 0.7463, 0.5282, 0.955], ["O", 0.0368, 0.5309, 0.8218], ["O", 0.9257, 0.3937, 0.9853], ["O", 0.4456, 0.3557, 0.7224], ["O", 0.255, 0.1879, 0.471], ["O", 0.9774, 0.9378, 0.8811], ["Nd", 0.7339, 0.4917, 0.4926], ["Nd", 0.4316, 0.8856, 0.5964], ["O", 0.3149, 0.9421, 0.6534], ["O", 0.6364, 0.131, 0.4492], ["Nd", 0.6035, 0.3153, 0.6635], ["O", 0.4896, 0.5246, 0.9156], ["Mg", 0.1799, 0.424, 0.8107], ["Nd", 0.7462, 0.7105, 0.8202], ["Nd", 0.2514, 0.2688, 0.5961], ["O", 0.7026, 0.0087, 0.952], ["O", 0.9384, 0.825, 0.7873], ["O", 0.1121, 0.0579, 0.5262], ["Nd", 0.7609, 0.0732, 0.7675], ["Nd", 0.175, 0.2933, 0.8989], ["Mg", 0.3199, 0.0497, 0.9219], ["O", 0.6857, 0.1288, 0.8453], ["Mg", 0.6886, 0.3043, 0.8202], ["Nd", 0.2439, 0.4061, 0.7114], ["Nd", 0.8736, 0.4353, 0.8635], ["O", 0.5702, 0.0436, 0.7324], ["O", 0.1111, 0.6668, 0.4536], ["Mg", 0.4, 0.1723, 0.5147], ["Mg", 0.1978, 0.0008, 0.5709], ["O", 0.1633, 0.2568, 0.8252], ["O", 0.8803, 0.2965, 0.81], ["Nd", 0.5524, 0.5091, 0.7565], ["Nd", 0.0956, 0.6491, 0.768], ["O", 0.3565, 0.8076, 0.7576], ["O", 0.2428, 0.8375, 0.5593], ["Nd", 0.7293, 0.8871, 0.5512], ["Mg", 0.8538, 0.7779, 0.7375], ["O", 0.2518, 0.4674, 0.8661], ["O", 0.6824, 0.3658, 0.879], ["O", 0.7105, 0.6906, 0.7494], ["O", 0.1976, 0.0855, 0.8846], ["O", 0.7322, 0.4926, 0.8034], ["Nd", 0.4992, 0.8874, 0.8465], ["O", 0.1376, 0.9929, 0.7959], ["Nd", 0.7131, 0.9972, 0.6544], ["O", 0.4615, 0.3082, 0.6096], ["Mg", 0.021, 0.4793, 0.5374], ["O", 0.6984, 0.4633, 0.7109], ["O", 0.8338, 0.0726, 0.5245], ["Nd", 0.5687, 0.835, 0.7432], ["Mg", 0.0431, 0.5052, 0.9607], ["Mg", 0.5186, 0.1451, 0.5914], ["Nd", 0.7879, 0.7143, 0.9336], ["O", 0.3844, 0.682, 0.6084], ["Nd", 0.4678, 0.1905, 0.7661], ["Mg", 0.0793, 0.0213, 0.9213], ["O", 0.5892, 0.5109, 0.5466], ["O", 0.9307, 0.8139, 0.5191], ["Mg", 0.0314, 0.2317, 0.7862], ["O", 0.675, 0.2602, 0.763], ["Mg", 0.2268, 0.0086, 0.4761], ["Nd", 0.4465, 0.5065, 0.8504], ["O", 0.7893, 0.1851, 0.6396], ["O", 0.2085, 0.967, 0.9548], ["Nd", 0.5338, 0.2092, 0.8875], ["Mg", 0.0637, 0.717, 0.6842], ["Mg", 0.4473, 0.0234, 0.6859], ["O", 0.4275, 0.0103, 0.478], ["Nd", 0.162, 0.0579, 0.6782], ["O", 0.567, 0.214, 0.5361], ["O", 0.4992, 0.634, 0.7056], ["O", 0.345, 0.3403, 0.5359], ["Mg", 0.6288, 0.4344, 0.9299], ["Mg", 0.2267, 0.0973, 0.8298], ["Nd", 0.7908, 0.0092, 0.8873], ["Mg", 0.0534, 0.8826, 0.831], ["O", 0.8622, 0.944, 0.6005], ["O", 0.662, 0.8998, 0.802], ["Mg", 0.2026, 0.723, 0.5129], ["Nd", 0.6792, 0.6399, 0.6706], ["O", 0.5, 0.3187, 0.8246], ["Nd", 0.9511, 0.7293, 0.5839], ["Mg", 0.2189, 0.6915, 0.5919], ["Nd", 0.0551, 0.23, 0.4923], ["Mg", 0.2976, 0.4589, 0.4978], ["O", 0.7858, 0.9186, 0.7158], ["O", 0.005, 0.6724, 0.9533], ["O", 0.8783, 0.8512, 0.4347], ["O", 0.1036, 0.8681, 0.713], ["Mg", 0.4654, 0.6294, 0.5574], ["Nd", 0.3393, 0.7422, 0.6839], ["Mg", 0.7181, 0.5498, 0.5835], ["Nd", 0.8532, 0.4221, 0.7525], ["O", 0.5769, 0.5946, 0.4568], ["Nd", 0.3818, 0.6724, 0.9375], ["O", 0.862, 0.6411, 0.8739], ["Nd", 0.4641, 0.7692, 0.4773], ["O", 0.7904, 0.2975, 0.4726], ["O", 0.3839, 0.0365, 0.8119], ["Mg", 0.0215, 0.9551, 0.755], ["O", 0.3663, 0.719, 0.8726], ["O", 0.3187, 0.0778, 0.7248], ["O", 0.8565, 0.531, 0.5504], ["O", 0.5671, 0.2874, 0.9499], ["O", 0.6068, 0.9905, 0.5873], ["O", 0.3542, 0.0911, 0.5696], ["O", 0.0878, 0.3819, 0.7561], ["O", 0.0969, 0.7275, 0.6298], ["O", 0.5389, 0.8604, 0.671], ["Nd", 0.9227, 0.1443, 0.5902], ["Mg", 0.5053, 0.3649, 0.5572], ["Nd", 0.1145, 0.6226, 0.8784], ["O", 0.5218, 0.6768, 0.8108], ["O", 0.2992, 0.5384, 0.7869], ["O", 0.3513, 0.6248, 0.5108], ["O", 0.1644, 0.7475, 0.8247], ["O", 0.2214, 0.5321, 0.9573], ["O", 0.9109, 0.5572, 0.4687], ["O", 0.5408, 0.1193, 0.6508], ["O", 0.114, 0.6183, 0.552], ["O", 0.0326, 0.4456, 0.9063], ["Mg", 0.335, 0.704, 0.8053], ["O", 0.0399, 0.3077, 0.5553], ["Mg", 0.9494, 0.7268, 0.4699], ["O", 0.3485, 0.2197, 0.9317], ["O", 0.6601, 0.4851, 0.6317], ["Mg", 0.97, 0.9751, 0.5061], ["O", 0.8824, 0.8661, 0.9787], ["O", 0.0327, 0.1791, 0.9452], ["Mg", 0.7018, 0.1698, 0.5035], ["O", 0.749, 0.7121, 0.6036], ["O", 0.0502, 0.0273, 0.4567], ["O", 0.4122, 0.8752, 0.9839], ["O", 0.1153, 0.0942, 0.6117], ["Mg", 0.2854, 0.9599, 0.7669], ["O", 0.4759, 0.0007, 0.904], ["O", 0.2076, 0.2723, 0.6634], ["O", 0.9582, 0.1135, 0.7502], ["O", 0.5389, 0.7822, 0.5386], ["O", 0.1216, 0.4321, 0.4871], ["Mg", 0.557, 0.9182, 0.9463], ["O", 0.1954, 0.6093, 0.7035]]}, "structure_after_r2scan": {"lattice_angstrom": [[11.336, 0.0, 0.0], [0.0, 11.336, 0.0], [0.0, 0.0, 33.67]], "sites_fractional": [["Ga", 0.9747, 0.9745, 0.4127], ["Ga", 0.2912, 0.2757, 0.4264], ["Ga", 0.0518, 0.5073, 0.4447], ["Ga", 0.2137, 0.7496, 0.4205], ["Ga", 0.5089, 0.0451, 0.4317], ["Ga", 0.7332, 0.2396, 0.4234], ["Ga", 0.4899, 0.5015, 0.4231], ["Ga", 0.7776, 0.7718, 0.3998], ["As", 0.1271, 0.3767, 0.3882], ["As", 0.3824, 0.1329, 0.3805], ["As", 0.1189, 0.8742, 0.3726], ["As", 0.3655, 0.6325, 0.3824], ["As", 0.6239, 0.3803, 0.381], ["As", 0.8668, 0.1288, 0.3792], ["As", 0.6077, 0.8842, 0.3833], ["As", 0.8872, 0.6097, 0.377], ["Ga", 0.0021, 0.2544, 0.3396], ["Ga", 0.2542, 0.0042, 0.3369], ["Ga", 0.9941, 0.7428, 0.3339], ["Ga", 0.2456, 0.4985, 0.3398], ["Ga", 0.5047, 0.2541, 0.337], ["Ga", 0.7443, 0.0009, 0.3374], ["Ga", 0.4962, 0.75, 0.3382], ["Ga", 0.7503, 0.5013, 0.3365], ["As", 0.125, 0.125, 0.2946], ["As", 0.375, 0.375, 0.2946], ["As", 0.125, 0.625, 0.2946], ["As", 0.375, 0.875, 0.2946], ["As", 0.625, 0.125, 0.2946], ["As", 0.875, 0.375, 0.2946], ["As", 0.625, 0.625, 0.2946], ["As", 0.875, 0.875, 0.2946], ["Ga", 0.0, 0.0, 0.2525], ["Ga", 0.25, 0.25, 0.2525], ["Ga", 0.0, 0.5, 0.2525], ["Ga", 0.25, 0.75, 0.2525], ["Ga", 0.5, 0.0, 0.2525], ["Ga", 0.75, 0.25, 0.2525], ["Ga", 0.5, 0.5, 0.2525], ["Ga", 0.75, 0.75, 0.2525], ["As", 0.125, 0.375, 0.2104], ["As", 0.375, 0.125, 0.2104], ["As", 0.125, 0.875, 0.2104], ["As", 0.375, 0.625, 0.2104], ["As", 0.625, 0.375, 0.2104], ["As", 0.875, 0.125, 0.2104], ["As", 0.625, 0.875, 0.2104], ["As", 0.875, 0.625, 0.2104], ["Ga", 0.0, 0.25, 0.1683], ["Ga", 0.25, 0.0, 0.1683], ["Ga", 0.0, 0.75, 0.1683], ["Ga", 0.25, 0.5, 0.1683], ["Ga", 0.5, 0.25, 0.1683], ["Ga", 0.75, 0.0, 0.1683], ["Ga", 0.5, 0.75, 0.1683], ["Ga", 0.75, 0.5, 0.1683], ["As", 0.125, 0.125, 0.1263], ["As", 0.375, 0.375, 0.1263], ["As", 0.125, 0.625, 0.1263], ["As", 0.375, 0.875, 0.1263], ["As", 0.625, 0.125, 0.1263], ["As", 0.875, 0.375, 0.1263], ["As", 0.625, 0.625, 0.1263], ["As", 0.875, 0.875, 0.1263], ["Ga", 0.0013, 0.9992, 0.0815], ["Ga", 0.2581, 0.2422, 0.0832], ["Ga", 0.0029, 0.4965, 0.0838], ["Ga", 0.2501, 0.7458, 0.0843], ["Ga", 0.5003, 0.0042, 0.0826], ["Ga", 0.7462, 0.2489, 0.0808], ["Ga", 0.5135, 0.4894, 0.0833], ["Ga", 0.754, 0.7455, 0.085], ["As", 0.1223, 0.3557, 0.0427], ["As", 0.374, 0.117, 0.0354], ["As", 0.1229, 0.8596, 0.0401], ["As", 0.3849, 0.6219, 0.0423], ["As", 0.6143, 0.3598, 0.0364], ["As", 0.8738, 0.1192, 0.0368], ["As", 0.6319, 0.8752, 0.0448], ["As", 0.8747, 0.6199, 0.0427], ["Ga", 0.9855, 0.2511, 0.9919], ["Ga", 0.2681, 0.9538, 0.9983], ["Ga", 0.9811, 0.7546, 0.9959], ["Ga", 0.2457, 0.4946, 0.0096], ["Ga", 0.4629, 0.2357, 0.9791], ["Ga", 0.7642, 0.972, 0.9963], ["Ga", 0.4979, 0.7666, 0.0034], ["Ga", 0.7739, 0.4675, 0.0023], ["O", 0.6662, 0.8331, 0.8848], ["O", 0.2652, 0.8294, 0.4654], ["O", 0.9502, 0.6458, 0.7181], ["O", 0.5569, 0.7275, 0.9533], ["O", 0.3819, 0.3991, 0.4478], ["O", 0.7292, 0.5235, 0.9533], ["O", 0.0029, 0.5479, 0.8118], ["O", 0.9147, 0.3971, 0.9855], ["O", 0.4115, 0.3678, 0.7344], ["O", 0.2593, 0.1837, 0.4712], ["O", 0.9671, 0.9631, 0.879], ["Nd", 0.7354, 0.4876, 0.4922], ["Nd", 0.4353, 0.8817, 0.594], ["O", 0.3176, 0.9227, 0.6506], ["O", 0.6388, 0.1265, 0.4485], ["Nd", 0.6462, 0.2975, 0.6601], ["O", 0.4893, 0.4949, 0.9003], ["Mg", 0.1378, 0.4365, 0.8046], ["Nd", 0.7042, 0.6816, 0.8225], ["Nd", 0.2666, 0.2544, 0.5993], ["O", 0.6899, 0.9968, 0.949], ["O", 0.9497, 0.8359, 0.7848], ["O", 0.1161, 0.0491, 0.5257], ["Nd", 0.7372, 0.0553, 0.7661], ["Nd", 0.1781, 0.3164, 0.9007], ["Mg", 0.3147, 0.0588, 0.9213], ["O", 0.6586, 0.0997, 0.8395], ["Mg", 0.6869, 0.294, 0.815], ["Nd", 0.2288, 0.4103, 0.7112], ["Nd", 0.8632, 0.4212, 0.8599], ["O", 0.5538, 0.0175, 0.7363], ["O", 0.1119, 0.6624, 0.4529], ["Mg", 0.4048, 0.1644, 0.516], ["Mg", 0.2023, 0.9926, 0.5702], ["O", 0.1553, 0.284, 0.8287], ["O", 0.876, 0.2946, 0.8074], ["Nd", 0.5713, 0.484, 0.7522], ["Nd", 0.1096, 0.6879, 0.7663], ["O", 0.3635, 0.8188, 0.7673], ["O", 0.2526, 0.8327, 0.556], ["Nd", 0.7337, 0.8825, 0.5514], ["Mg", 0.8514, 0.7721, 0.7421], ["O", 0.238, 0.5092, 0.8729], ["O", 0.6955, 0.3277, 0.8779], ["O", 0.7233, 0.6633, 0.7527], ["O", 0.1982, 0.1132, 0.8847], ["O", 0.7231, 0.4747, 0.8051], ["Nd", 0.495, 0.9171, 0.8394], ["O", 0.1269, 0.024, 0.7934], ["Nd", 0.7134, 0.9764, 0.652], ["O", 0.4784, 0.2969, 0.6112], ["Mg", 0.0225, 0.4709, 0.5381], ["O", 0.7252, 0.4446, 0.7089], ["O", 0.8354, 0.0667, 0.525], ["Nd", 0.5673, 0.8098, 0.7407], ["Mg", 0.0216, 0.5033, 0.9555], ["Mg", 0.5301, 0.137, 0.5932], ["Nd", 0.7697, 0.708, 0.9317], ["O", 0.3833, 0.6734, 0.6063], ["Nd", 0.4563, 0.1866, 0.7626], ["Mg", 0.073, 0.0466, 0.918], ["O", 0.5928, 0.5043, 0.5457], ["O", 0.9265, 0.8106, 0.5182], ["Mg", 0.015, 0.2186, 0.7826], ["O", 0.6502, 0.2433, 0.7595], ["Mg", 0.2306, 0.0028, 0.4756], ["Nd", 0.408, 0.4832, 0.8362], ["O", 0.7913, 0.1717, 0.6353], ["O", 0.1946, 0.9777, 0.9518], ["Nd", 0.5272, 0.2084, 0.8828], ["Mg", 0.0709, 0.72, 0.6823], ["Mg", 0.4531, 0.0086, 0.6862], ["O", 0.4307, 0.0021, 0.477], ["Nd", 0.1738, 0.0415, 0.676], ["O", 0.5702, 0.206, 0.536], ["O", 0.5235, 0.6236, 0.7021], ["O", 0.3474, 0.3347, 0.5381], ["Mg", 0.6289, 0.4196, 0.9238], ["Mg", 0.2191, 0.124, 0.8295], ["Nd", 0.7734, 0.0028, 0.8852], ["Mg", 0.047, 0.9063, 0.8299], ["O", 0.8693, 0.9317, 0.5991], ["O", 0.6565, 0.8724, 0.7995], ["Mg", 0.2047, 0.7156, 0.5107], ["Nd", 0.7088, 0.6198, 0.6725], ["O", 0.4935, 0.3078, 0.8232], ["Nd", 0.9494, 0.7228, 0.5815], ["Mg", 0.2166, 0.6928, 0.5897], ["Nd", 0.0643, 0.2232, 0.4934], ["Mg", 0.2995, 0.4509, 0.4988], ["O", 0.7653, 0.8929, 0.7137], ["O", 0.9914, 0.6719, 0.9482], ["O", 0.8805, 0.8484, 0.4338], ["O", 0.1045, 0.8728, 0.7133], ["Mg", 0.4686, 0.6228, 0.5557], ["Nd", 0.3641, 0.7183, 0.6742], ["Mg", 0.7215, 0.5478, 0.5822], ["Nd", 0.8762, 0.4598, 0.7561], ["O", 0.5814, 0.5957, 0.4563], ["Nd", 0.3789, 0.6396, 0.9219], ["O", 0.8421, 0.6304, 0.8737], ["Nd", 0.4635, 0.7657, 0.4781], ["O", 0.7869, 0.2974, 0.4724], ["O", 0.3717, 0.0593, 0.8114], ["Mg", 0.0143, 0.9652, 0.7525], ["O", 0.3927, 0.748, 0.8667], ["O", 0.3178, 0.0727, 0.7214], ["O", 0.858, 0.5321, 0.5476], ["O", 0.5846, 0.2703, 0.9476], ["O", 0.6101, 0.9816, 0.5876], ["O", 0.3621, 0.0795, 0.5708], ["O", 0.0722, 0.371, 0.7527], ["O", 0.0924, 0.726, 0.627], ["O", 0.5369, 0.8507, 0.668], ["Nd", 0.9317, 0.1313, 0.5893], ["Mg", 0.5112, 0.3569, 0.5585], ["Nd", 0.0651, 0.634, 0.8726], ["O", 0.5115, 0.628, 0.8029], ["O", 0.2581, 0.557, 0.7904], ["O", 0.3543, 0.6192, 0.5091], ["O", 0.1544, 0.7667, 0.8294], ["O", 0.2072, 0.5166, 0.9588], ["O", 0.9073, 0.554, 0.4653], ["O", 0.5546, 0.1081, 0.6537], ["O", 0.1131, 0.6163, 0.5498], ["O", 0.0189, 0.4442, 0.9018], ["Mg", 0.3284, 0.7143, 0.8128], ["O", 0.0343, 0.2969, 0.5546], ["Mg", 0.9489, 0.7219, 0.4695], ["O", 0.3529, 0.2269, 0.9376], ["O", 0.6855, 0.4722, 0.6304], ["Mg", 0.971, 0.9708, 0.5053], ["O", 0.8608, 0.8507, 0.9779], ["O", 0.0388, 0.2026, 0.9443], ["Mg", 0.7051, 0.1655, 0.5034], ["O", 0.7539, 0.7085, 0.6035], ["O", 0.05, 0.0283, 0.4562], ["O", 0.4013, 0.8762, 0.9776], ["O", 0.1242, 0.0893, 0.6107], ["Mg", 0.282, 0.9697, 0.7675], ["O", 0.4693, 0.013, 0.8999], ["O", 0.2132, 0.2732, 0.6632], ["O", 0.9272, 0.1065, 0.7481], ["O", 0.5445, 0.7777, 0.538], ["O", 0.122, 0.4258, 0.4868], ["Mg", 0.548, 0.9005, 0.9349], ["O", 0.2059, 0.6181, 0.7016]]}, "definitions": "The barrier for holes is the channel's valence edge less the insulator's, and that for electrons is the insulator's conduction edge less the channel's. By our own rule, the glass's valence edge passes over one filled level for every 20 anions, which in oxides usually puts it 0.2 to 0.7 eV under the highest, and with nitrogen can put it further. Its conduction edge passes over up to as many empty levels that are spread over fewer than ten atoms.", "run_times": ["r²SCAN and HSE06 on the channel's crystal in our DFT code (8 atoms): 46 s on 16 vCPUs (Intel Xeon).", "melt, quench and vibrations of the glass with PET-MAD, 6 runs (108 atoms): 1,228 to 2,062 s each on 4 vCPUs (AMD EPYC, Intel Xeon).", "r²SCAN relaxation of the glass in our DFT code, 6 runs (108 atoms): 171 to 742 s each on 16 vCPUs (AMD EPYC, Intel Xeon).", "levels of the glass in our DFT code, once with HSE06 and twice with dielectric-dependent PBE0, 6 runs (108 atoms): 230 to 869 s each on 16 vCPUs (AMD EPYC, Intel Xeon).", "melt and quench of the insulator on the channel with PET-MAD, 10 runs (235 atoms): 1,196 to 2,361 s each on 16 vCPUs (AMD EPYC).", "r²SCAN relaxation of the stack in our DFT code, 10 runs (235 atoms): 392 to 679 s each on 16 vCPUs (AMD EPYC, Intel Xeon)."]}